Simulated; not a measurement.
{"formula": "BaBe2CdH8", "space_group": "P-3m1", "property": "band gap", "method": {"name": "HSE06, without phonons or spin–orbit coupling, but for the values that name the coupling", "program": "dft", "known_error": "In our tests on crystals other than halides to which it gave 4 to 6 eV, HSE06 missed 14 measured band gaps by 0.4 eV on average, nearly always too narrow, and 28 edges of absorption by as much, either way."}, "notes": ["HSE06's band edges were sought on its k-mesh, at points where the ground state's bands lie at or near their edges, and where its own levels pointed to a narrower gap. So a place that symmetry doesn't fix is usually taken from those bands, and is only rough.", "Coordinates of k are in the reciprocal axes of the conventional cell."], "values": {"band_gap_eV": 4.58, "gap_type": "indirect, but nearly direct", "valence_top_at": "near k = (0.11, 0.11, 0.5)", "conduction_bottom_at": "near k = (0.18, 0, 0.44)", "least_direct_gap_eV": 4.6, "least_direct_gap_at": "near k = (0.11, 0.11, 0.5)", "band_gap_with_spin_orbit_eV": 4.57}, "structure": {"cell": {"a": 4.905, "c": 7.23}, "sites": [["Ba", "1a", 0, 0, 0], ["Be", "2d", "1/3", "2/3", 0.2566], ["Cd", "1b", 0, 0, 0.5], ["H", "2d", "1/3", "2/3", 0.0561], ["H", "6i", 0.1724, 0.8276, 0.3166]], "relaxed_in": "r²SCAN", "starting_structure": "a calculated one from the Alexandria database"}, "ground_state": {"method": "r²SCAN", "program": "dft", "energy_above_hull_meV_per_atom": 84, "band_gap_eV": 3.87, "magnetic_order": "none"}, "notes_on_the_results": {"notes": ["At their nearest, the two edges' k-points lie 0.15 Å⁻¹ apart.", "The gap with spin–orbit coupling is HSE06's, less the 0.01 eV that the coupling takes from the gap in r²SCAN on this structure."]}, "run_times": {"this_property": ["HSE06 single point with band energies (12 atoms, 36 k-points, bands at 6 k-points): 12 s on 16 vCPUs (Intel Xeon).", "r²SCAN+SOC single point with band energies (12 atoms, 72 k-points, with a search for the band edges over many further k-points): 11 s on 16 vCPUs (Intel Xeon).", "Together these used 6.1 vCPU-minutes.", "Of these, the runs added for a study of the band edges with spin–orbit coupling (methods run: r²SCAN+SOC) used 2.9 vCPU-minutes.", "A calculation may also rest on runs that weren't added for it."]}}